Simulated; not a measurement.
{"title": "A matched pair for the selective deposition of As-doped Si: AsH₃, with no inhibitor, on Cl-terminated Si and on SiO₂", "precursor": "AsH₃ [arsine]", "series": ["Selective deposition: AsH₃ [arsine], with no inhibitor, on two surfaces. The first is each member in turn, and the second is amorphous SiO₂ with 4.1 OH per nm²", "Selective deposition: each precursor, with no inhibitor, on two surfaces. The first is Si(100)-(2×1), with one Cl on each dimer atom, and the second is amorphous SiO₂ with 4.1 OH per nm²"], "method": "Plane-wave PAW DFT, on periodic slabs. Learned potentials quenched any glass and proposed the poses and paths, and r²SCAN+rVV10 refined the lowest, so it gives the structures, bond lengths and charges. The other functionals' energies are single points on those structures, with hybrids only where the slab has a gap. A lower pose or path may exist, and only a few sorts of first reaction were searched.", "known_errors": "Such calculations failed our test of whether they predict a measured selectivity. A kinetic rule, which we fixed beforehand, turned their energies into a call of growth on one surface, on the other, or with no selectivity. It was right for 22 of 50 published cases (44%), where always saying “no selectivity” is right for 25. Of the 25 selective cases it got 6 and had 3 backwards, and it called 9 of the other 25 selective. Where all the functionals agreed it was right for 19 of 38. On 24 further cases it got 11, as does that same guess. This tests the slabs, the energies and that rule together, and says nothing of any one energy's accuracy. The simpler comparisons of rates that are given here weren't tested themselves, and neither they nor the methods' agreement should be read as a forecast of whether or where a film grows. Each surface is one small, ideal patch, which is taken to stay as it is. A rate is that of the most reactive site that was found, however scarce, so a face with few such sites can seem as reactive as one with many. Steps, grain boundaries, dirt, later reactions, the precursor's decomposition in the gas and the growth of nuclei are left out, so a ratio of first steps' rates isn't a film's selectivity. This method's transition states missed our check against measurements: r²SCAN+rVV10 put 18 of 19, mostly of small molecules on silicon and metals, lower against the gas than experiments do, and was off by 0.38 eV on average (76% of their mean size, or 3.7 decades in a rate at 250 °C), and rev-vdW-DF2 by 0.30 eV (59%). A second check judged r²SCAN+rVV10's mean errors by pass marks that we fixed beforehand. Its measurements are mostly of small molecules, and its desorptions mostly of weakly bound ones, near 200 K. The 55 free-energy barriers to desorption from metals were 22% off, mostly too high, which passes, but is no better than guessing one value for all (rev-vdW-DF2 was 30% off, mostly too low, and misses). Without Au and Ag r²SCAN+rVV10's error is 32%, which would miss. The 31 on bare oxides and graphite were 18% off, which passes (rev-vdW-DF2 was 29% off, and misses). The 20 prefactors of desorption were 1.5 decades off, mostly too high, which only just passes, but is no better than guessing one value for all. The 16 free-energy barriers to a first reaction on metals were 26% off, mostly too low, which misses (rev-vdW-DF2 was 26% off, mostly too low, and misses). The 14 free-energy barriers to a layer's decomposition on metals were 51% off, mostly too high, which misses, and is no better than guessing one value for all (rev-vdW-DF2 was 50% off, and misses). The worst was four times too high, in a perfect layer that left its fragments no free site, and 3 more layers gave no value. The 10 chances that a precursor reacts at a collision were 4.2 decades off, too high in 8, which misses, and is no better than guessing one value for all (rev-vdW-DF2 was 4.0 decades off, too high in 8, and misses). About half of those references are our estimates from the dose that saturates a face, whereas the calculation is for its best site. The 12 chances that H₂ or CH₄ reacts at a collision with a metal were 1.6 decades off, too high in 12, which passes (rev-vdW-DF2 was 1.0 decades off, too high in 10, and passes). The 43 full layers' densities were 27% off, which misses. On metals the outcome was right for 42 of 43 molecules that react on heating, and 18 of 27 that leave whole, which misses. Another 5 of its slowest cases hadn't ended. No rate was checked for a precursor of Mo, Ru or Hf, on a native oxide, or for any precursor on a layer. The SiO₂ slab isn't in its lowest form. The values here count from the slab as it was prepared, unless they say otherwise.", "definitions": "Energies are electronic ones, in eV, with no zero-point term. A binding energy, a top and a reaction energy count from the surface and the molecule apart, and are negative where they lie lower. A reaction's top is its highest saddle, or what stands in for one, and its products may lie higher still. Its barrier is that top above the whole molecule's bound state, as it's given. No barrier was searched between that state and the gas or a path's start, so the desorption barrier is taken as the binding's size. A reaction's values are those of the site where its path was followed, and its product may lie lower at another. A table of the fastest reaction's rates takes each method's own fastest at each temperature. A star marks what is bound to the surface, and ·H a molecule or ligand that has taken up a hydrogen.", "rates": {"about": "Rates are by transition-state theory, from each named method's energies on r²SCAN+rVV10's structures, with a value for each temperature. The spread is the range of the methods' logarithms. rev-vdW-DF2 and optB88-vdW are close kin, so their agreement shows little. Gases are ideal, with their translation, rigid rotation, symmetry number and spin. Calculated vibrations are r²SCAN+rVV10's harmonic ones, of the whole molecule and of the surface's light atoms that it engages. A small imaginary one counts as real, and any under 50 cm⁻¹ is raised to that. Estimated vibrations come from a rule of ours, which turns a gas's rigid motions into soft vibrations and is fitted to calculated ones, so their prefactors are only typical ones. On 919 calculated states, most of them outside that fit, it misses the free energy's thermal part by 12% on average (about 13-fold in a rate at 280 °C), and by far more with bulky ligands, so it's shifted to match a like calculated state where there is one. Every site is taken to cover 0.2 nm², to match the calculated one, to ignore its neighbours and to trap each molecule that strikes it while it's empty. Desorption follows from that by detailed balance. “At once” marks a constant over kT/h, about 10¹³ s⁻¹, where this theory fails and no spread is given. A reaction's rate is how fast an unreacted site is converted for good, if that were its only reaction. A product can fall back until its by-product leaves, or until a further step uses it up, which is assumed to take a second. Only the time that a site spends unreacted is counted, so a rate can exceed that step's. The rate includes the wait for a molecule, so it can't exceed the collisions, and methods that all reach that limit may still differ on the barrier. Tunnelling, other conformers and a weakly bound molecule's free gliding are left out, so the spread isn't the whole error. These are single steps on an ideal face, and not rates of growth.", "celsius": [400, 500, 600], "pressures_Pa": {"precursor": 10}}, "surfaces": {"Cl-terminated Si": {"is": "Si(100)-(2×1), with one Cl on each dimer atom", "slab's_band_edges_from_the_vacuum_eV": {"r²SCAN+rVV10": {"highest_filled": -6.22, "lowest_empty": -4.71}, "HSE06-D3(BJ)": {"highest_filled": -6.55, "lowest_empty": -4.6}}}, "SiO₂": {"is": "amorphous SiO₂ with 4.1 OH per nm²", "note": "This is one patch of 1.5 nm² of one glass, whose sites differ from each other and from other patches'. It has strained small rings, and hollows about 5 Å deep.", "slab's_band_edges_from_the_vacuum_eV": {"r²SCAN+rVV10": {"highest_filled": -8.15, "lowest_empty": -1.93}, "HSE06-D3(BJ)": {"highest_filled": -9.09, "lowest_empty": -1.75}}}}, "precursor_on_the_clean_surfaces": {"Cl-terminated Si": {"cell": "1.18 nm², 80 atoms before the gas, 2×2 k-points and 510 eV", "whole_molecule": {"held_by": "no bond or hydrogen bond, going by distances", "shortest_distances_Å": {"its As to the face's Cl": 3.82}, "binding_energy_eV": {"r²SCAN+rVV10": -0.15, "rev-vdW-DF2": -0.14, "optB88-vdW": -0.2, "HSE06-D3(BJ)": -0.2, "ωB97M-V": -0.17, "spread": "0.06 eV (40%)"}, "vibrations": "calculated", "desorption": {"log10_rate_constant_per_second": {"r²SCAN+rVV10": ["at once", "at once", "at once"], "rev-vdW-DF2": ["at once", "at once", "at once"], "optB88-vdW": [13.1, 13.1, 13.2], "HSE06-D3(BJ)": [13.1, 13.1, 13.1], "ωB97M-V": ["at once", "at once", "at once"]}}}, "fastest_reaction_by_r²SCAN+rVV10_at_500_C": {"equation": "Cl* + AsH₃ → AsH₂* + HCl", "sort": "condensation of its As–H with the face's Cl", "lengths_at_its_top_Å": {"Cl–Si, parting": 3.67, "H–As, parting": 1.6, "H–Cl, forming": 1.79, "As–Si, forming": 2.37}, "barrier_eV": {"r²SCAN+rVV10": 1.13, "rev-vdW-DF2": 1.11, "optB88-vdW": 1.19, "HSE06-D3(BJ)": 1.01, "ωB97M-V": 1.23, "spread": "0.22 eV (19%)"}, "top_eV": {"r²SCAN+rVV10": 0.98, "rev-vdW-DF2": 0.97, "optB88-vdW": 0.99, "HSE06-D3(BJ)": 0.81, "ωB97M-V": 1.06, "spread": "0.25 eV (26%)"}, "reaction_energy_with_the_by_product_in_the_gas_eV": {"r²SCAN+rVV10": 0.32, "rev-vdW-DF2": 0.29, "optB88-vdW": 0.3, "HSE06-D3(BJ)": 0.17, "ωB97M-V": 0.3, "spread": "0.15 eV (47%)"}, "desorption_barrier_of_the_by_product_eV": "The products lie under 0.1 eV higher apart than where the path ended, which may be a strained state.", "vibrations": "calculated", "log10_prefactor_per_second_at_500_C": 10.7}, "log10_rate_of_the_fastest_reaction_per_site_per_second": {"r²SCAN+rVV10": [-6.6, -5.6, -4.7], "rev-vdW-DF2": [-6.5, -5.5, -4.7], "optB88-vdW": [-6.6, -5.6, -4.8], "HSE06-D3(BJ)": [-5.3, -4.4, -3.7], "ωB97M-V": [-7.2, -6.1, -5.2], "spread": [1.9, 1.7, 1.5]}, "other_reactions": [{"equation": "AsH₃ → AsH₂* + H*, opening one of the face's Si–Si bonds", "r²SCAN+rVV10": {"top_eV": 1.85, "reaction_energy_eV": 0.3}, "notes_on_the_results": {"doubts": ["At 500 °C its product mostly falls back."]}}]}, "SiO₂": {"cell": "1.45 nm², 101 atoms before the gas, 1×1 k-points and 540 eV", "whole_molecule": {"held_by": "1 hydrogen bond between its As and the face's H", "shortest_distances_Å": {"its As to the face's H": 2.42}, "bader_charge_of_the_bound_molecule_e": 0.06, "binding_energy_eV": {"r²SCAN+rVV10": -0.42, "rev-vdW-DF2": -0.4, "optB88-vdW": -0.5, "HSE06-D3(BJ)": -0.53, "ωB97M-V": -0.43, "spread": "0.13 eV (31%)"}, "vibrations": "calculated", "desorption": {"log10_prefactor_per_second_at_500_C": 14.2, "log10_rate_constant_per_second": {"r²SCAN+rVV10": [12.3, 12.6, 12.7], "rev-vdW-DF2": [12.5, 12.7, 12.9], "optB88-vdW": [11.8, 12.1, 12.3], "HSE06-D3(BJ)": [11.5, 11.8, 12.1], "ωB97M-V": [12.3, 12.6, 12.7], "spread": [1.0, 0.9, 0.8]}}}, "fastest_reaction_by_r²SCAN+rVV10_at_500_C": {"equation": "O–H* + AsH₃ → O–AsH₂* + H₂", "sort": "exchange of its H with the face's O–H", "lengths_at_its_top_Å": {"O–H, parting": 1.68, "As–H, parting": 1.89, "H–H, forming": 0.82, "As–O, forming": 2.27}, "barrier_eV": {"r²SCAN+rVV10": 2.7, "rev-vdW-DF2": 2.47, "optB88-vdW": 2.46, "HSE06-D3(BJ)": 2.79, "ωB97M-V": 2.77, "spread": "0.33 eV (12%)"}, "top_eV": {"r²SCAN+rVV10": 2.28, "rev-vdW-DF2": 2.07, "optB88-vdW": 1.96, "HSE06-D3(BJ)": 2.26, "ωB97M-V": 2.34, "spread": "0.38 eV (17%)"}, "reaction_energy_with_the_by_product_in_the_gas_eV": {"r²SCAN+rVV10": 0.31, "rev-vdW-DF2": 0.24, "optB88-vdW": 0.11, "HSE06-D3(BJ)": 0.31, "ωB97M-V": 0.28, "spread": "0.20 eV (65%)"}, "desorption_barrier_of_the_by_product_eV": {"r²SCAN+rVV10": 0.09, "rev-vdW-DF2": 0.08, "optB88-vdW": 0.1, "HSE06-D3(BJ)": 0.11, "ωB97M-V": 0.09, "spread": "0.03 eV"}, "vibrations": "calculated and estimated", "log10_prefactor_per_second_at_500_C": 12.1}, "log10_rate_of_the_fastest_reaction_per_site_per_second": {"r²SCAN+rVV10": [-16.2, -13.8, -12.0], "rev-vdW-DF2": [-14.6, -12.5, -10.8], "optB88-vdW": [-13.8, -11.8, -10.2], "HSE06-D3(BJ)": [-16.0, -13.7, -11.9], "ωB97M-V": [-16.7, -14.3, -12.4], "spread": [2.9, 2.5, 2.2]}, "other_reactions": [{"equation": "AsH₃ → AsH₂* + H*, with the H going to the face's O, opening one of the face's Si–O bonds", "r²SCAN+rVV10": {"top_eV": 1.81, "reaction_energy_eV": 0.62}, "notes_on_the_results": {"doubts": ["At 500 °C its product mostly falls back."]}}]}}, "comparison": {"about": "These are calculated steps on ideal slabs, and no forecast of whether or where a film grows, even where the methods agree. A rule that we built on such steps called 22 of 50 published cases of selective deposition rightly (44%), where always saying “no selectivity” gets 25. What follows comes from the same states as the rates above. The precursor's uptake is how often an empty site gains it for at least a second. Where the bound molecule stays that long, every collision is assumed to count, less any that a calculated saddle before that state turns back. Otherwise it's the collisions times the chance of its likeliest reaction that leaves its central atom there. It has a range where a product can fall back or carry that atom off, or where the whole molecule, if it ignored its neighbours, would fill most sites but leaves within a second, as the further step that uses that state up takes a second or no time. Where r²SCAN+rVV10 has a by-product leave within that second, its calculated exit is the further step, and gives no range.", "log10_of_the_precursor's_uptake_on_Cl-terminated Si_over_that_on_SiO₂": {"r²SCAN+rVV10": ["5.7 to 9.6", "4.9 to 8.3", "4.2 to 7.3"], "rev-vdW-DF2": ["5.4 to 8.1", "4.6 to 7.0", "4.0 to 6.1"], "optB88-vdW": ["5.2 to 7.2", "4.5 to 6.2", "3.9 to 5.4"], "HSE06-D3(BJ)": ["6.2 to 10.7", "5.3 to 9.3", "4.7 to 8.2"], "ωB97M-V": ["6.2 to 9.5", "5.3 to 8.2", "4.6 to 7.2"], "spread": [3.5, 3.1, 2.8]}, "at_500_C": "By r²SCAN+rVV10, on Cl-terminated Si the precursor is taken up by reacting (Cl* + AsH₃ → AsH₂* + HCl), at about 10^-6 s⁻¹. On SiO₂ the precursor is taken up by reacting (O–H* + AsH₃ → O–AsH₂* + H₂), at under 10^-10 s⁻¹. Its calculated uptake is at least tenfold faster on Cl-terminated Si by all 5 methods. It's under 10^-4 s⁻¹ on both by all 5 methods."}, "run_times": {"about": "Measured hours of all the calculations that this pair draws on, most of which other records share. A card is a GPU.", "programs": ["dft", "dft", "PET-MAD-S 1.6.0", "simple-dftd3 1.7"], "r²SCAN+rVV10": {"core_hours": 90.57}, "rev-vdW-DF2": {"core_hours": 5.19}, "optB88-vdW": {"core_hours": 6.26}, "HSE06-D3(BJ)": {"core_hours": 18.17}, "ωB97M-V": {"core_hours": 100.43, "card_hours": 0.01}, "searches, and other runs": {"core_hours": 100.42, "card_hours": 0.11}}}